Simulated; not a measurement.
{"title": "Ligand's substitution by a radical, on β-Si₃N₄(0001) with 6.0 NH₂ and 6.0 NH per nm²: first SiH₂(NEt₂)₂ binds at N–H and loses NEt₂ as HNEt₂; and in this step the radical NH₂ replaces the grafted group's H, which leaves as a radical", "sort": "ligand's substitution by a radical", "process": "Steps of this sort occur in a plasma's half-cycle of atomic layer deposition. These molecules and this surface are one of many combinations that were calculated for comparison, and need not be a working process.", "equation": "N–SiH₂(NEt₂)* + NH₂ → N–SiH(NH₂)(NEt₂)* + H", "notation": "A star marks what is bound to the surface. The atoms before a grafted atom count the surface's hydrogens that its ligands have taken, and it may be bonded to more. NEt₂ is diethylamido.", "surface": "β-Si₃N₄(0001) with 6.0 NH₂ and 6.0 NH per nm², carrying the product of N–H* + SiH₂(NEt₂)₂ → N–SiH₂(NEt₂)* + HNEt₂. Its Si atom is bonded to one NH of the face's own", "molecules": ["SiH₂(NEt₂)₂, bis(diethylamino)silane (BDEAS)", "NH₂, amino radical"], "series": [{"series": "on β-Si₃N₄(0001) with 6.0 NH₂ and 6.0 NH per nm²: first SiH₂(NEt₂)₂ binds at N–H and loses NEt₂ as HNEt₂; and in this step the radical NH₂ replaces the grafted group's L, which leaves as a radical", "what_changes": "which ligand L reacts", "here": "H"}, {"series": "on β-Si₃N₄(0001) with 6.0 NH₂ and 6.0 NH per nm²: first SiH₂(NEt₂)₂ binds at N–H and loses NEt₂ as HNEt₂; and in this step the radical R replaces the grafted group's H, which leaves as a radical", "what_changes": "the radical R", "here": "NH₂"}], "method": {"slab": "The slab was cut from the bulk crystal, with five atomic planes. Its lowest layers are held at the bulk's places, and their cut bonds are capped with H. Its top was annealed with the learned potential PET-MAD-S 1.6, and r²SCAN+rVV10 then chose among several forms. The cell has r²SCAN+rVV10's own lattice constants. The crystal's own narrow channels run straight through the slab, to its held back. For this record DFT relaxed all but the 60 held atoms of the slab's 176 (Si₄₆C₄H₅₆N₇₀), in a periodic cell of 13.16 by 13.16 Å at 120° (1.50 nm²) that is 27.5 Å high.", "dft": "Plane-wave PAW DFT in our DFT code, with a cutoff of 510 eV (around which the plane waves fade out), the Γ point alone, Gaussian smearing of 0.01 eV and a dipole correction. Each gas is one molecule in a box, at the same cutoff. Structures were converged on r²SCAN+rVV10's own forces, to 0.03 eV/Å unless a doubt says otherwise, by our optimiser, in which a learned potential only chooses the next point. Each energy is then a single point with a search for lower electronic states, magnetic ones included. The values in HSE06-D3(BJ), rev-vdW-DF2 and RPBE are such single points on r²SCAN+rVV10's structures, and not those methods' own minima or saddles. RPBE has no dispersion term, so can put a state that dispersion binds, as it does a large adsorbed molecule, far too high.", "search": "Paths were searched with the potential PET-MAD (PET-MAD-S 1.6, learned from r²SCAN without spin), with D3(BJ) added. From 2 choices of reacting atoms it relaxed 224 poses with the bonds half made, tried to climb from 32 of them to saddles, and drove the bonds from 20 other starts, and found 17 paths, repeats included. 2 of the lowest paths were then tried in DFT. The record gives one that runs downhill from the gas if there is one, and otherwise the lowest, preferring those without side reactions. Each saddle has a negative curvature in DFT, and was followed down on both sides. A lower path, or another reaction altogether, may exist. Any barrier between the gas and the path's start wasn't searched for in DFT.", "clusters": "A value “on a cluster” is the slab's in HSE06-D3(BJ), plus the named method's less HSE06-D3(BJ)'s on H8N3Si, which is cut from each structure around the reacting atoms, with H on its 3 cut bonds. A gas is its own cluster. Those runs are our DFT code's, all-electron and scalar-relativistic, with the functionals in x2c-TZVPPall with added diffuse functions, and with no counterpoise correction. CCSD(T) is on restricted Hartree–Fock orbitals, with a frozen core and frozen natural orbitals, in x2c-TZVPPall, and MP2 adds the step to x2c-QZVPPall with diffuse functions, without extrapolating. Whatever the cluster leaves out, such as most of a molecule's binding by dispersion, stays the hybrid's. As a test of the cut, the change from r²SCAN+rVV10 to HSE06-D3(BJ) in the barrier differs by 0.00 eV between cluster and slab, or 0% of that value.", "zero_point_terms": "They are harmonic, from the vibrations of 9 atoms at and around the reacting bonds, with all the others held. Each is for r²SCAN+rVV10's own states, and needn't suit a method whose value is between others.", "warnings": "The optimiser's points go through the program's interface for dynamics, which can warn of a trajectory's energy whenever the search jumps to an unrelated structure. A real change of electronic state at a given structure shows against its single point, and is then listed as a doubt."}, "known_errors": ["This sort of step hasn't been checked against measurements. Where 17 of our saddles' energies from the gas were set against experiments, mostly for small molecules on silicon and metals, r²SCAN+rVV10 was off by 0.38 eV on average (70% of their mean size), and too low in 16. On the same structures the error was 0.30 eV (55%) in rev-vdW-DF2, 0.28 eV (51%) in RPBE.", "In 97 random steps of this kind, searched with one potential, a second search with twice the tries found a path more than 0.1 eV lower, or one with no barrier, in 16, where barriers averaged 0.9 eV. Three slower ones hadn't ended, and neither search can find a mechanism that wasn't among its routes.", "On our structures, mostly of non-metals, VASP's single points repeated 133 of r²SCAN+rVV10's barriers to 0.008 eV on average (1% of their mean size), and 159 reaction energies to 0.012 eV (1%). A finer k-mesh moved such values by under 0.01 eV on average (under 1%), and by 0.17 eV at most.", "Energies are electronic ones, extrapolated to no smearing, with no zero-point, thermal or entropy terms and no spin–orbit coupling. They hold for this slab and coverage, and the slab's size wasn't varied for this case."], "doubts": ["Some of these results are doubtful; see the notes after them."], "reacting_bonds": {"site_and_mechanism": "at the grafted Si", "bonds_to_form": ["Si159–N177"], "bonds_to_break": ["Si159–H161"]}, "outcome": "One saddle was found on the path.", "values": [{"quantity": "barrier"}, {"quantity": "saddle's energy from the gas", "definition": "The energy of the saddle less that of the reactants apart. It's negative where the saddle lies below the gas's level.", "eV": {"r²SCAN+rVV10": -0.02, "CCSD(T) on a cluster": 0.2, "HSE06-D3(BJ)": 0.04, "rev-vdW-DF2": -0.11, "RPBE": 0.24, "ωB97M-V on a cluster": 0.12}, "agreement": "The slab's 3 methods with dispersion disagree on the sign, and span 0.15 eV.", "zero_point_term_to_add_eV": {"r²SCAN+rVV10": 0.11}}, {"quantity": "reverse barrier"}, {"quantity": "adsorption energy, with the surface already a radical", "definition": "The energy of the adsorbed complex less that of the reactants apart. In that state the surface already has unpaired spins, so the gas isn't merely adsorbed. Only places near the reacting sites were searched.", "eV": {"r²SCAN+rVV10": -0.62, "CCSD(T) on a cluster": -0.39, "HSE06-D3(BJ)": -0.54, "rev-vdW-DF2": -0.62, "RPBE": -0.1, "ωB97M-V on a cluster": -0.47}, "agreement": "The slab's 3 methods with dispersion agree on the sign, and span 0.08 eV, or 13% of r²SCAN+rVV10's value. RPBE, without dispersion, has the same sign as r²SCAN+rVV10.", "zero_point_term_to_add_eV": {"r²SCAN+rVV10": 0.17}}, {"quantity": "reaction energy", "definition": "The energy of the products apart less that of the reactants apart. It's negative where the step releases energy. The surface after was relaxed from this path's end, and may not be in its lowest form.", "eV": {"r²SCAN+rVV10": -0.69, "CCSD(T) on a cluster": -0.78, "HSE06-D3(BJ)": -0.81, "rev-vdW-DF2": -0.69, "RPBE": -0.5, "ωB97M-V on a cluster": -0.83}, "agreement": "The slab's 3 methods with dispersion agree on the sign, and span 0.12 eV, or 17% of r²SCAN+rVV10's value. RPBE, without dispersion, has the same sign as r²SCAN+rVV10.", "zero_point_term_to_add_eV": {"r²SCAN+rVV10": -0.02}}, {"quantity": "reaction energy before anything leaves", "definition": "The energy of the path's end less that of the reactants apart.", "eV": {"r²SCAN+rVV10": -0.87, "CCSD(T) on a cluster": -0.77, "HSE06-D3(BJ)": -0.85, "rev-vdW-DF2": -0.9, "RPBE": -0.47, "ωB97M-V on a cluster": -0.82}, "agreement": "The slab's 3 methods with dispersion agree on the sign, and span 0.05 eV, or 6% of r²SCAN+rVV10's value. RPBE, without dispersion, has the same sign as r²SCAN+rVV10.", "zero_point_term_to_add_eV": {"r²SCAN+rVV10": 0.04}}, {"quantity": "desorption energy of what leaves", "definition": "The energy of the products apart less that of the path's end. It includes the surface's relaxation afterwards, and no barrier to it was searched for.", "eV": {"r²SCAN+rVV10": 0.17, "CCSD(T) on a cluster": 0.0, "HSE06-D3(BJ)": 0.04, "rev-vdW-DF2": 0.21, "RPBE": -0.04, "ωB97M-V on a cluster": -0.02}, "agreement": "RPBE, without dispersion, has the opposite sign to r²SCAN+rVV10.", "zero_point_term_to_add_eV": {"r²SCAN+rVV10": -0.06}}], "notes": ["Where two minima follow each other on the path, the saddle between them wasn't located. They can differ in conformation or in bonding.", "A separate search over sites and conformers found no product of this equation alone that lies more than 0.05 eV below this path's."], "states": {"about": "All of these are r²SCAN+rVV10's, unless a key names another method. An atom's number is its place in the cell, and a bonded neighbour is any atom within about 1.3 times the sum of the covalent radii, which at a saddle can be a mere contact. Energies count from the surface before the step, with any arriving gas far away. An imaginary wavenumber is from DFT's curvature along a direction that the optimiser's model gave, so its size is a lower limit. Stiff vibrations are the harmonic ones above 1300 cm⁻¹, of the atoms around the reacting bonds alone. Atoms' moments are Hirshfeld's. A slab's gap and edges are those of the whole thin slab at its k-points, surface states and underside included, so they aren't the material's own. Where a molecule has no bound empty level, its LUMO is a state of its box. The dipole is the whole cell's, and is positive where its positive end is on top.", "in_order": [{"state": "the surface before the step", "is": "a minimum", "lengths_Å": {"Si159–H161": 1.5}, "stiff_vibrations_per_cm": [2133, 2173, 3412], "bonded_neighbours_Å": {"Si159": "H160 1.49, H161 1.50, N134 1.70, N164 1.73", "H161": "Si159 1.50"}, "bader_charges_e": {"Si159": 3.02, "H161": -0.72}, "gap_eV": {"r²SCAN+rVV10": 3.8, "HSE06-D3(BJ)": 4.25}, "band_edges_from_the_vacuum_eV": {"r²SCAN+rVV10": {"highest_filled": -4.36, "lowest_empty": -0.56}, "HSE06-D3(BJ)": {"highest_filled": -4.95, "lowest_empty": -0.7}}, "dipole_e_Å": 0.67}, {"state": "the arriving gas", "is": "a molecule of NH₂", "stiff_vibrations_per_cm": [1533, 3361, 3453], "bonded_neighbours_Å": {"N177": "H178 1.03, H179 1.03"}, "bader_charges_e": {"N177": -0.67}, "moments_muB": {"molecule": 1.0, "N177": 0.9}, "homo_lumo_gap_eV": {"r²SCAN+rVV10": 3.94, "HSE06-D3(BJ)": 5.17}}, {"state": "the adsorbed complex", "is": "a minimum off the path, the lowest that was found with the gas whole, which may lie at another site", "energy_eV": -0.62, "lengths_Å": {"N177–Si159": 1.79, "H178–Si159": 2.38}, "stiff_vibrations_per_cm": [1591, 2036, 2093, 3367, 3434, 3548], "bonded_neighbours_Å": {"Si159": "H160 1.50, H161 1.51, N134 1.72, N177 1.79, N164 2.15", "N177": "H178 1.01, H179 1.02, Si159 1.79", "H178": "N177 1.01"}, "bader_charges_e": {"Si159": 3.04, "N177": -1.5, "H178": 0.34, "sum over the atoms from the gas": -0.8}, "moments_muB": {"cell": 1.0, "N164": 0.66}, "gap_eV": {"r²SCAN+rVV10": 1.01, "HSE06-D3(BJ)": 1.96}, "dipole_e_Å": 0.81}, {"state": "the path's start", "is": "a minimum", "energy_eV": -0.14, "lengths_Å": {"Si159–N177": 3.96, "Si159–H161": 1.5}}, {"state": "intermediate 1", "is": "a minimum", "energy_eV": -0.14, "lengths_Å": {"Si159–N177": 3.17, "Si159–H161": 1.5}}, {"state": "the saddle", "is": "a saddle", "energy_eV": -0.02, "lengths_Å": {"Si159–N177": 2.23, "Si159–H161": 1.56}, "angles_deg": {"H161–Si159–N177": 57}, "imaginary_wavenumber_per_cm": 156, "stiff_vibrations_per_cm": [1526, 1772, 2206, 3395, 3427, 3500], "bonded_neighbours_Å": {"Si159": "H160 1.48, H161 1.56, N164 1.73, N134 1.73, N177 2.23", "H161": "Si159 1.56", "N177": "H179 1.02, H178 1.02, Si159 2.23"}, "bader_charges_e": {"Si159": 3.03, "H161": -0.56, "N177": -0.89}, "moments_muB": {"cell": 1.0, "N177": 0.65, "H161": 0.14}, "gap_eV": {"r²SCAN+rVV10": 1.19, "HSE06-D3(BJ)": 2.09}, "dipole_e_Å": 0.81}, {"state": "the path's end", "is": "a minimum", "energy_eV": -0.87, "lengths_Å": {"Si159–N177": 1.75, "Si159–H161": 3.33}, "stiff_vibrations_per_cm": [1579, 2168, 3401, 3498, 3612], "bonded_neighbours_Å": {"Si159": "H160 1.49, N134 1.70, N164 1.71, N177 1.75", "H161": "none", "N177": "H179 1.01, H178 1.01, Si159 1.75"}, "bader_charges_e": {"Si159": 3.13, "H161": -0.09, "N177": -1.49}, "moments_muB": {"cell": 1.0, "H161": 0.7, "N177": 0.15}, "gap_eV": {"r²SCAN+rVV10": 2.64, "HSE06-D3(BJ)": 3.41}, "dipole_e_Å": 0.69}, {"state": "the surface after the step", "is": "a minimum", "lengths_Å": {"Si159–N177": 1.73}, "stiff_vibrations_per_cm": [1583, 2151, 3414, 3505, 3617], "bonded_neighbours_Å": {"Si159": "H160 1.49, N134 1.70, N164 1.72, N177 1.73", "N177": "H179 1.01, H178 1.01, Si159 1.73"}, "bader_charges_e": {"Si159": 3.13, "N177": -1.55}, "gap_eV": {"r²SCAN+rVV10": 3.74, "HSE06-D3(BJ)": 4.2}, "band_edges_from_the_vacuum_eV": {"r²SCAN+rVV10": {"highest_filled": -4.29, "lowest_empty": -0.55}, "HSE06-D3(BJ)": {"highest_filled": -4.89, "lowest_empty": -0.69}}, "dipole_e_Å": 0.72}, {"state": "the leaving gas", "is": "an atom of H", "bonded_neighbours_Å": {"H161": "none"}, "bader_charges_e": {"H161": 0.0}, "moments_muB": {"molecule": 1.0, "H161": 1.0}}]}, "structures": {"about": "Positions in Å of the reacting groups and the atoms that hold them, with the vacuum along +z. The slab is periodic in its plane, so two bonded atoms may be printed a cell apart. The minima and saddles are r²SCAN+rVV10's.", "the path's start": "N134 1.95 8.94 14.45; Si159 2.50 9.41 15.99; H160 3.85 10.05 16.00; H161 2.66 8.12 16.74; N164 1.50 10.56 16.79; N177 2.24 8.45 19.82; H178 2.54 8.26 18.86; H179 1.90 7.53 20.14", "the saddle": "N134 1.94 8.94 14.46; Si159 2.63 9.32 16.00; H160 3.96 9.94 15.79; H161 2.66 7.82 16.44; N164 1.61 10.46 16.80; N177 3.56 8.64 17.91; H178 4.37 8.03 17.73; H179 2.94 8.09 18.51", "the path's end": "N134 1.97 8.92 14.43; Si159 2.62 9.32 15.95; H160 3.89 10.09 15.86; H161 1.45 6.32 16.83; N164 1.63 10.32 16.92; N177 2.93 7.76 16.68; H178 3.52 7.12 16.16; H179 3.17 7.72 17.66"}, "notes_on_the_results": {"doubts": ["The path's start lies 0.49 eV above the adsorbed complex. No path up to it was converged, so a higher saddle may lie there. Or a much easier way may start from that complex.", "In the adsorbed complex the surface's own atoms have moments of 1.0 μB in all, where they had almost none. So an electron has already passed, or a bond has opened, and any value that counts from that state isn't from the unreacted gas.", "Another proposed path, which might be lower, came to nothing in DFT. What was to leave only moved into another bond.", "One of the potential's lowest adsorbed complexes reacted as DFT relaxed it, by this step or another, so there may be a way with no barrier, or a deeper well before the saddle."]}, "run_times": ["search for the lowest product with the learned potential PET-MAD and D3(BJ), 2 runs (179 to 192 atoms): 922 to 998 s each on 16 vCPUs (AMD EPYC).", "first guesses at the step's saddles with the learned potential PET-MAD and D3(BJ) (192 atoms): 801 s on 16 vCPUs (AMD EPYC).", "relaxations with a learned potential, and not DFT (176 atoms): 64 s on one shared H100.", "checks of the proposed structures with the learned potential PET-MAD and D3(BJ) (192 atoms): 93 s on 8 vCPUs (AMD EPYC).", "r²SCAN+rVV10 relaxation in our DFT code, with the learned potential PET-MAD choosing the steps, 13 runs (159 to 179 atoms): 33 to 881 s each on 16 vCPUs (AMD EPYC, Intel Xeon).", "r²SCAN+rVV10 single point in our DFT code, with a search for lower electronic states, 17 runs (159 to 179 atoms): 45 to 354 s each on 16 vCPUs (AMD EPYC, Intel Xeon, Intel Xeon Platinum 8259CL).", "r²SCAN+rVV10 relaxation of a molecule in our DFT code, with the learned potential PET-MAD choosing the steps (33 atoms): 35 s on 16 vCPUs (AMD EPYC).", "r²SCAN+rVV10 single point of a molecule in our DFT code, with a search for lower electronic states (33 atoms): 39 s on 16 vCPUs (AMD EPYC).", "search for the step's paths with the learned potential PET-MAD and D3(BJ) (179 atoms): 6,605 s on 16 vCPUs (AMD EPYC).", "r²SCAN+rVV10 relaxation of a molecule in our DFT code, with the learned potential PET-MAD choosing the steps, 2 runs (1 to 3 atoms): 33 to 35 s each on 8 vCPUs (AMD EPYC).", "r²SCAN+rVV10 single point of a molecule in our DFT code, with a search for lower electronic states, 2 runs (1 to 3 atoms): 23 to 34 s each on 8 vCPUs (AMD EPYC).", "r²SCAN+rVV10 search for saddles and their ends in our DFT code, with the learned potential PET-MAD choosing the steps (179 atoms): 17,404 s on 16 vCPUs (Intel Xeon).", "rev-vdW-DF2 single point of a molecule in our DFT code, with a search for lower electronic states, 2 runs (1 to 3 atoms): 10 to 13 s each on 8 vCPUs (AMD EPYC).", "RPBE single point of a molecule in our DFT code, with a search for lower electronic states, 2 runs (1 to 3 atoms): 7 to 11 s each on 8 vCPUs (AMD EPYC).", "HSE06-D3(BJ) single point of a molecule in our DFT code, with a search for lower electronic states, 2 runs (1 to 3 atoms): 8 to 11 s each on 8 vCPUs (AMD EPYC).", "rev-vdW-DF2 single point in our DFT code, with a search for lower electronic states (176 atoms): 49 s on 16 vCPUs (AMD EPYC).", "RPBE single point in our DFT code, with a search for lower electronic states (176 atoms): 36 s on 16 vCPUs (AMD EPYC).", "HSE06-D3(BJ) single point in our DFT code, with a search for lower electronic states (176 atoms): 18 s on one H200.", "rev-vdW-DF2 single points on 4 structures in our DFT code, with a search for lower electronic states (179 atoms): 405 s on 16 vCPUs (Intel Xeon).", "RPBE single points on 4 structures in our DFT code, with a search for lower electronic states (179 atoms): 386 s on 16 vCPUs (Intel Xeon).", "HSE06-D3(BJ) single points on 4 structures in our DFT code, with a search for lower electronic states (179 atoms): 75 s on one H100.", "r²SCAN+rVV10 force constants by finite differences in our DFT code, 5 runs (176 to 179 atoms): 399 to 2,517 s each on 16 vCPUs (AMD EPYC, Intel Xeon, Intel Xeon 6975P-C).", "r²SCAN+rVV10 force constants by finite differences in our DFT code, 2 runs (1 to 3 atoms): 24 to 62 s each on 8 vCPUs (AMD EPYC).", "single points of a molecule or a capped cluster in HSE06-D3(BJ), ωB97M-V, r²SCAN+rVV10, in a triple-zeta basis, in our DFT code, 7 runs (1 to 12 atoms): 3 to 14 s each on 8 vCPUs (AMD EPYC, Intel Xeon).", "CCSD(T) of a molecule or a capped cluster in a triple-zeta basis, with MP2 in a quadruple-zeta one, in our DFT code, 7 runs (1 to 12 atoms): 2 to 115 s each on 8 vCPUs (AMD EPYC, Intel Xeon)."]}